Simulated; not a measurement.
{"formula": "InAlCl4", "space_group": "Pnma", "property": "electric field gradients and quadrupole couplings", "method": {"name": "r²SCAN+rVV10", "program": "dft", "known_error": "In our tests on 74 crystals, 83 quadrupole couplings of various elements lay typically 10% from the measured ones, and within 25% four times in five, though small ones can be far off."}, "notes": ["The gradients are for atoms at rest. Vzz is the tensor's principal value of largest size. A coupling is the size of eQVzz/h, for the isotope's tabulated quadrupole moment Q (Stone, IAEA, INDC(NDS)-0833, 2021). A site's number counts its element's sites in the structure's order.", "Spin–orbit coupling is left out, which can move the gradients at and beside In. In our tests it moved some heavy elements' by next to nothing, and Bi's in Bi₂Se₃ by over half.", "The remaining notes are on the crystal's structure and ground state.", "The gap of a halide in r²SCAN+rVV10 is typically 25 to 35% too narrow, by our tests."], "caution": "The crystal's structure or ground state is in some doubt; see the notes after the results.", "values": {"sites": {"In": {"Vzz_1e21_V_per_m2": -3.26, "asymmetry": 0.12, "isotope": "115In", "quadrupole_coupling_size_MHz": 60.8, "highest_NQR_line_MHz": 10.1}, "Al": {"Vzz_1e21_V_per_m2": -0.33, "asymmetry": 0.09, "isotope": "27Al", "quadrupole_coupling_size_MHz": 1.16, "highest_NQR_line_MHz": 0.348}, "Cl1": {"Vzz_1e21_V_per_m2": 10.2, "asymmetry": 0.24, "Vzz_axis": "towards a neighbouring Al", "isotope": "35Cl", "quadrupole_coupling_size_MHz": 20.2, "highest_NQR_line_MHz": 10.2}, "Cl2": {"Vzz_1e21_V_per_m2": 12.3, "asymmetry": 0.0, "Vzz_axis": "towards a neighbouring Al", "isotope": "35Cl", "quadrupole_coupling_size_MHz": 24.3, "highest_NQR_line_MHz": 12.2}, "Cl3": {"Vzz_1e21_V_per_m2": 10.0, "asymmetry": 0.28, "Vzz_axis": "towards a neighbouring Al", "isotope": "35Cl", "quadrupole_coupling_size_MHz": 19.8, "highest_NQR_line_MHz": 10.0}}}, "structure": {"cell": {"a": 10.509, "b": 6.948, "c": 9.265}, "sites": [["In", "4c", 0.2013, 0.25, 0.2249], ["Al", "4c", 0.0667, 0.25, 0.6874], ["Cl", "4c", 0.2406, 0.25, 0.566], ["Cl", "4c", 0.4014, 0.25, 0.9473], ["Cl", "8d", 0.0667, 0.0011, 0.8247]], "relaxed_in": "r²SCAN+rVV10", "starting_structure": "a measured one from the Crystallography Open Database"}, "ground_state": {"method": "r²SCAN+rVV10", "program": "dft", "energy_above_hull_meV_per_atom": 0, "magnetic_order": "none"}, "notes_on_the_results": {"notes": ["By Löwdin's projections, Cl1's p orbital along the axis of Vzz holds 1.69 electrons, and the two across it 1.88 each on average; Cl2's p orbital along the axis of Vzz holds 1.68 electrons, and the two across it 1.90 each on average; Cl3's p orbital along the axis of Vzz holds 1.69 electrons, and the two across it 1.87 each on average. These counts move charge from anions to cations, so they compare only between sites with like neighbours, and to about 0.03 electron. In our tests such counts followed large changes of a gradient, but not always those of about 10%.", "The remaining notes are on the crystal's structure and ground state.", "Its volume ends 5% smaller than in the measured structure from which it began, which is beyond the usual error."]}, "run_times": {"this_property": ["r²SCAN+rVV10 single point with electric field gradients (24 atoms, 60 k-points): 13 s on 16 vCPUs (AMD EPYC).", "r²SCAN+rVV10 single point (24 atoms, 60 k-points): 16 s on 16 vCPUs (AMD EPYC).", "Together these used 7.7 vCPU-minutes."]}}